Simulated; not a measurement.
{"formula": "CrMn2SbN", "space_group": "P4/mmm", "property": "orbital make-up of the electronic states", "method": {"name": "r²SCAN, with Löwdin's projections of the states", "program": "our DFT code", "known_error": "In our tests on 61 crystals, our DFT code and VASP agreed within 0.05 eV on a centre and 1 point on a share nine times in ten, but another choice of orbitals often changes a share by 10 to 60% of itself, and typically moves a centre by 0.1 eV, or by 0.3 for an early metal's d and 0.7 for a metal's p."}, "notes": ["Our DFT code projects the states on free atoms' orbitals, made orthogonal by Löwdin's method, and our own script averages over energy, so counts and shares are approximate.", "A shell's centre is the mean energy of the middle 80% of its filled states, over all its element's atoms, and its marks are the means around their 10% and 90% points. Its count includes its share of the bonds, so a formally empty shell has one too.", "What a shell has below the lowest energy that is counted, as in the 2s bands of N, O and F, is left out, so its count can be short.", "Energies are from the Fermi level, and states are counted down to −12 eV, or −17 for Sb 5s. A shell may have gaps between its marks, so its centre is a mean and needn't be a level. Weight in a distant band can pull a mark far out, and the centre too.", "Densities of states are of both spins, and are converged to about 5%, except beside narrow peaks and in dips. Those at the Fermi level are averaged over about 0.1 eV, so beside a steep edge they take in its tail.", "The rest of the states lies in shells that aren't named, such as most elements' outer s, or in no orbital, as between the atoms. Most metals' empty p shells aren't projected on, so their neighbours' counts and shares take in part of that weight.", "These states are calculated without spin–orbit coupling, which would split Sb 5p.", "The remaining notes are on the crystal's structure and ground state.", "r²SCAN can give a metal moments that are too large, or that the real one lacks, and can choose the wrong order.", "r²SCAN's large moments on Mn made several metals' volumes over 5% too large in our tests."], "caution": "The crystal's structure or ground state is in some doubt; see the notes after the results.", "structure": {"cell": {"a": 4.154, "c": 4.207}, "sites": [["Cr", "1a", 0, 0, 0], ["Mn", "2e", 0, 0.5, 0.5], ["Sb", "1c", 0.5, 0.5, 0], ["N", "1b", 0, 0, 0.5]], "relaxed_in": "r²SCAN", "starting_structure": "a calculated one from the Alexandria database"}, "values": {"filled_shells": {"Cr 3d": {"electrons_per_atom": 4.9, "centre_eV": -2.52, "lower_mark_eV": -5.5, "upper_mark_eV": -1.0}, "Mn 3d": {"electrons_per_atom": 5.5, "centre_eV": -3.48, "lower_mark_eV": -5.7, "upper_mark_eV": -1.5}, "Sb 5s": {"electrons_per_atom": 1.7, "centre_eV": -10.41, "lower_mark_eV": -11.3, "upper_mark_eV": -4.3}, "Sb 5p": {"electrons_per_atom": 4.1, "centre_eV": -3.95, "lower_mark_eV": -6.6, "upper_mark_eV": -1.0}, "N 2p": {"electrons_per_atom": 4.4, "centre_eV": -5.39, "lower_mark_eV": -7.1, "upper_mark_eV": -2.1}}, "states_at_the_fermi_level_per_eV_per_atom": 0.31, "mean_states_per_eV_per_atom_in_ranges_from_the_fermi_level": {"−1.5 to 0 eV": 0.44, "−0.3 to 0 eV": 0.35, "0 to 0.3 eV": 0.3, "0 to 1.5 eV": 0.64}, "shares_at_the_fermi_level_percent": {"Mn 3d": 38, "Cr 3d": 25, "Sb 5p": 18, "N 2p": 5, "Sb 5s": 1, "the rest": 13}, "states_at_the_fermi_level_per_eV_per_atom_of_its_element": {"Cr 3d": 0.39, "Mn 3d": 0.3, "Sb 5s": 0.021, "Sb 5p": 0.28, "N 2p": 0.074}}, "ground_state": {"method": "r²SCAN", "program": "our DFT code", "energy_above_hull_meV_per_atom": 86, "magnetic_order": "antiferromagnetic"}, "notes_on_the_results": {"notes": ["Within 1.5 eV of the Fermi level the density of states, per eV and atom and averaged over about 0.1 eV, is highest (1.08) at +1.35 eV. Within 1.5 eV of the Fermi level it is lowest (0.30) at +0.30 eV.", "The remaining notes are on the crystal's structure and ground state.", "In its magnetic order, a distortion shifts atoms by up to 0.09 Å, which is averaged out in the structure that is given."]}, "run_times": {"this_property": ["Our DFT code, r²SCAN single point with density of states (10 atoms, 405 k-points, 2,048-point k-mesh for the density of states, spin-polarised): 27 s on 16 vCPUs (AMD EPYC)."]}}